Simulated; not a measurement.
{"formula": "HfNi4Zn", "space_group": "F-43m", "property": "orbital make-up of the electronic states", "method": {"name": "r²SCAN, with Löwdin's projections of the states", "program": "our DFT code", "known_error": "In our tests on 61 crystals, our DFT code and VASP agreed within 0.05 eV on a centre and 1 point on a share nine times in ten, but another choice of orbitals often changes a share by 10 to 60% of itself, and typically moves a centre by 0.1 eV, or by 0.3 for an early metal's d and 0.7 for a metal's p."}, "notes": ["Our DFT code projects the states on free atoms' orbitals, made orthogonal by Löwdin's method, and our own script averages over energy, so counts and shares are approximate.", "A shell's centre is the mean energy of the middle 80% of its filled states, over all its element's atoms, and its marks are the means around their 10% and 90% points. Its count includes its share of the bonds, so a formally empty shell has one too.", "In our tests against measurement (in arXiv:1505.05245 and arXiv:2007.11150), r²SCAN put the d states of Zn and Cd 1.6 to 3.2 eV too high.", "Energies are from the Fermi level, and states are counted down to −12 eV, or −17 for Hf 5d and Zn 3d. A shell may have gaps between its marks, so its centre is a mean and needn't be a level. Weight in a distant band can pull a mark far out, and the centre too.", "Densities of states are of both spins, and are converged to about 5%, except beside narrow peaks and in dips. Those at the Fermi level are averaged over about 0.1 eV, so beside a steep edge they take in its tail.", "The rest of the states lies in shells that aren't named, such as most elements' outer s, or in no orbital, as between the atoms. Most metals' empty p shells aren't projected on, so their neighbours' counts and shares take in part of that weight.", "These states are calculated without spin–orbit coupling, which would split Hf 5d."], "values": {"filled_shells": {"Hf 5d": {"electrons_per_atom": 3.4, "centre_eV": -3.09, "lower_mark_eV": -5.9, "upper_mark_eV": -1.0}, "Ni 3d": {"electrons_per_atom": 8.9, "centre_eV": -2.19, "lower_mark_eV": -3.9, "upper_mark_eV": -0.7}, "Zn 3d": {"electrons_per_atom": 9.9, "centre_eV": -7.58, "lower_mark_eV": -7.7, "upper_mark_eV": -7.3}}, "states_at_the_fermi_level_per_eV_per_atom": 0.69, "mean_states_per_eV_per_atom_in_ranges_from_the_fermi_level": {"−1.5 to 0 eV": 1.47, "−0.3 to 0 eV": 0.69, "0 to 0.3 eV": 0.62, "0 to 1.5 eV": 0.47}, "shares_at_the_fermi_level_percent": {"Ni 3d": 70, "Hf 5d": 10, "the rest": 20}, "states_at_the_fermi_level_per_eV_per_atom_of_its_element": {"Hf 5d": 0.41, "Ni 3d": 0.73, "Zn 3d": 0.009}}, "structure": {"cell": {"a": 6.685}, "sites": [["Hf", "4a", 0, 0, 0], ["Ni", "16e", 0.6242, 0.6242, 0.6242], ["Zn", "4c", 0.25, 0.25, 0.25]], "relaxed_in": "r²SCAN", "starting_structure": "a calculated one from the Alexandria database"}, "ground_state": {"method": "r²SCAN", "program": "our DFT code", "energy_above_hull_meV_per_atom": 21, "magnetic_order": "none"}, "notes_on_the_results": {"notes": ["Within 1.5 eV of the Fermi level the density of states, per eV and atom and averaged over about 0.1 eV, is highest (2.99) at −1.20 eV. It stays above half of that from −1.43 to −0.78 eV. Within 1.5 eV of the Fermi level it is lowest (0.089) at +1.30 eV."]}, "run_times": {"this_property": ["Our DFT code, r²SCAN single point with density of states (6 atoms, 9×9×9 k-mesh, 17×17×17 k-mesh for the density of states): 29 s on 4 vCPUs (AMD EPYC)."]}}